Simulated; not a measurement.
{"formula": "ScAgAu3", "space_group": "Cm", "property": "Mössbauer parameters", "of": {"nucleus": "197Au"}, "method": {"name": "r²SCAN", "program": "dft", "known_error": "Those of linear gold(I) were 11 to 38% too small, and those of square-planar gold(III) up to 1.9 mm/s off, most of all where the measured one is near zero."}, "notes": ["Spin–orbit coupling is left out, which can move the gradients at and beside Au. In our tests it moved some heavy elements' by next to nothing, and Bi's in Bi₂Se₃ by over half.", "Where the asymmetry is near 1, the signs and Vzz's axis say little.", "The line was fitted to shifts from −1.47 to +2.45 mm/s, so one outside that range may be further off."], "values": {"sites": {"Au1": {"isomer_shift_mm_per_s": null, "quadrupole_splitting_mm_per_s": -0.96, "Vzz_1e21_V_per_m2": -9.02, "asymmetry": 0.03, "Vzz_axis": "at 87° to its shortest bond (to Sc)"}, "Au2": {"isomer_shift_mm_per_s": null, "quadrupole_splitting_mm_per_s": -1.18, "Vzz_1e21_V_per_m2": -9.8, "asymmetry": 0.92, "Vzz_axis": "at 82° to its shortest bond (to Sc)"}, "Au3": {"isomer_shift_mm_per_s": null, "quadrupole_splitting_mm_per_s": -0.79, "Vzz_1e21_V_per_m2": -7.33, "asymmetry": 0.36, "Vzz_axis": "along a"}}}, "structure": {"cell": {"a": 9.269, "b": 4.068, "c": 6.56, "beta": 134.29}, "sites": [["Sc", "2a", 0, 0, 0], ["Ag", "2a", 0.1892, 0, 0.5937], ["Au", "2a", 0.3923, 0, 0.1875], ["Au", "2a", 0.593, 0, 0.7989], ["Au", "2a", 0.7911, 0, 0.4007]], "relaxed_in": "r²SCAN", "starting_structure": "a calculated one from the Open Quantum Materials Database"}, "ground_state": {"method": "r²SCAN", "program": "dft", "energy_above_hull_meV_per_atom": 35, "magnetic_order": "none"}, "notes_on_the_results": {"notes": ["The parameters are for atoms at rest. Velocities are for the γ ray of 77.3 keV. The splitting has the sign of eQVzz, for the ground level's tabulated quadrupole moment Q of +547 mb (Stone, IAEA, INDC(NDS)-0833, 2021). A site's number counts its element's sites in the structure's order.", "At Au1 the isomer shift comes out as +2.42 mm/s.", "At Au2 the isomer shift comes out as +2.47 mm/s.", "At Au3 the isomer shift comes out as +2.40 mm/s.", "By Löwdin's projections in the DFT code, Au1's d orbitals hold 9.69 electrons, and dxy + dx²−y² − (dxz + dyz)/2 − dz² is −0.02, with z along the axis of Vzz; Au2's d orbitals hold 9.70 electrons, and dxy + dx²−y² − (dxz + dyz)/2 − dz² is −0.01, with z along the axis of Vzz; Au3's d orbitals hold 9.69 electrons, and dxy + dx²−y² − (dxz + dyz)/2 − dz² is −0.03, with z along the axis of Vzz. These counts move charge from anions to cations, so they compare only between sites with like neighbours, and to about 0.03 electron. A positive imbalance makes Vzz more positive, but uneven p orbitals, which aren't counted, often outweigh it.", "The isomer shift is against a source in Pt, from the density at the nucleus by a straight line that is fitted to the measured shifts of 12 sites. It misses those by nearly a fifth of their range, so the shift isn't given as a value."]}, "run_times": {"this_property": ["r²SCAN single point with electric field gradients (5 atoms, 4,840 k-points): 1.8 min on 16 vCPUs (Intel Xeon).", "r²SCAN single point with electric field gradients on a coarser k-mesh as a check (5 atoms, 2,304 k-points): 2.0 min on 4 vCPUs (Intel Xeon).", "r²SCAN single point (5 atoms, 1,080 k-points): 40 s on 4 vCPUs (AMD EPYC).", "Together these used 39 vCPU-minutes."]}}